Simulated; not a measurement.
{"film": "Rh", "face": "Rh(211)", "precursor": "Rh(MeCp)(chd)", "co_reactants": ["O3", "H2"], "abbreviations": {"MeCpH": "1-methylcyclopentadiene, C6H8", "MeCp": "methylcyclopentadienyl, C6H7", "chd": "1,3-cyclohexadiene, C6H8", "C6H6": "benzene, C6H6"}, "about": "A calculated cycle of thermal atomic layer deposition (ALD), in growth on one face of the film itself, so it says nothing of nucleation on another material. Its values are calculated, and use a measurement only where they say so. The precursor and the process may never have been tried, and volatility wasn't calculated. * marks an adsorbed species, (g) a gas and (s) a solid. Formulas show which atoms are joined, and no multiple bonds.", "caveat": "In rev-vdW-DF2's tests of this slab with Cl, CO and an adatom, a finer k-mesh than the energies' moved an energy of adsorption by up to 0.02 eV (1.3%), a wider cell (where the site was the same) by 0.006 eV (0.4%), and more held layers by 0.03 eV (1.7%), where the percentages are of those energies' mean size. The clean slab has no moment in rev-vdW-DF2, but r²SCAN+rVV10 has a magnetic state that is 2 meV an atom lower, which isn't used.", "series": ["Thermal ALD on Rh(211) with O3 and then H2, in which the metal's precursor changes", "Thermal ALD on Rh(211) from Rh(MeCp)(chd), in which the co-reactant changes", "Thermal ALD from Rh(MeCp)(chd) and O3 and then H2, in which the film or its face changes"], "conditions": "Rh(MeCp)(chd) at 10 Pa for 2 s, then O3 at 100 Pa for 10 s, then H2 at 100 Pa for 10 s, each followed by 5 s in vacuum.", "method": {"slab": "The slab was cut from the crystal at rev-vdW-DF2's lattice (a = 3.811 Å), and is 8.4 Å thick, with its lowest 50% of atoms held. It has (111) terraces three atoms wide, between (100) steps.", "dft": "Plane-wave PAW DFT in our DFT code. Each adsorbed fragment and each step was calculated alone on a slab about 11 to 14 Å wide. Learned potentials proposed poses and paths, and rev-vdW-DF2 gave the structures and the adsorbates' harmonic vibrations. r²SCAN+rVV10, optB88-vdW and RPBE are single points on those. optB88-vdW is close kin to rev-vdW-DF2, so their agreement shows little. RPBE has no dispersion, and can leave a molecule unbound on those structures, which acts as a false barrier to its landing, so its kinetics means little for bulky precursors. r²SCAN+rVV10 would make this slab a magnet, so for states with a moment it ran without spin, and rev-vdW-DF2's change with spin was added. ", "network": "The steps were listed by rule: the loss of each ligand, the scissions of small fragments, chosen transfers of H and of ligands, and the ways to volatile products. A step outside that list may be faster. A metal complex or silane that any of our cycles doses is taken only in the pose in which it lands, even where a step makes it on the face. Some have a form that is lower by 0.2 to about 2 eV, so such a step can be far too slow. A larger ligand breaks down only by the one or two routes that a rough search with the learned potential PET-MAD found easiest, and takes H in one order. That choice matters: for one Ru precursor, adding other cycles' carbon fragments cut the growth 7 to 600 times, and the precursor's own deposition thousands of times.", "rates": "Harmonic transition-state theory, on the adsorbates' own modes less a saddle's lowest, with those under 50 cm⁻¹ raised to that, and ideal gases with their full entropy. There's no tunnelling, and equivalent paths count once. Diffusion and a molecule's landing in its adsorbed state are assumed to have no barrier. An atom joins or leaves a solid, with no barrier, as a bare adatom. On a flat face a lone one usually lies well above the solid, so the last ligand may leave more easily at a real step or island. A metal atom can also do so with one of the face's O, as at a kink, and in a further run with one halogen. Either can give etching, which may or may not be real. Where DFT's layers of a compound film's own elements, or of Al or Zn, gather into islands, atoms also pass straight between those and the solids, which can speed etching as well as growth, though a step's values are a lone adatom's. Other atoms first have to leave theirs.", "simulation": "Our own mean-field rate equations, with 15 sites a nm² and nothing fitted to measurements, ran from the clean face for up to 100 cycles. Residues can go on building up for thousands, so even a growth that isn't marked as still changing may later fall, or stop. By-products never return, one with a metal, Si or B but no C or H leaves no faster than its vapour pressure in that functional allows (where it isn't also a reactant, and the calculated solids and 100 Pa of O2 can make it up; RPBE's is often many powers of ten above the others', and can give false etching), and the face keeps its structure. In a cycle, residues stay on top and block the face, and a solid that their chemical potentials favour is only noted. The precursor was also run by itself, on the steps that all its cycles on this face share, and once more with its metal's carbides, nitrides, oxides and phosphides free to grow and one atomic layer of the film within reach. Any carbon of its own can also become graphite, with no barrier, in a third such run, and in no other. In those three its own O, and its N except on a nitride, are crowded as its other fragments are. No other solid has a surface of its own, so the model can miss the growth of an oxide that ends a real window. The cycles ended sooner only where they repeated exactly, or were very slow to integrate. Any others are marked as still changing if their deposit varied by over 5% plus 0.005 atoms a nm² in the last 30, unless they swing. A swing's mean can depend on the time steps. Bare foreign adatoms that are under 1e-20 a site name no solid, unless the face also holds islands of them, or bare carbon chains.", "crowding": "A fragment's binding weakens as in DFT's layers of it, or of one with the same two or more atoms other than H, and steeply beyond the densest, which a small cell can make too sharp for a large ligand. Any other, and NH3, is raised by the layer's spreading pressure times its van der Waals footprint, and if it's volatile by at most its binding. Any attraction in DFT's layers is left out, unless single atoms gather into islands. A gas with a calculated vapour pressure counts as volatile above 1e-4 Pa, a sharp switch that can itself start or stop the growth. Only this cycle's own layers lend their curves, so another cycle on this face may crowd the same fragment differently. A molecule that may lie on top of the layer takes almost no room, so one that evaporates slowly can pile up past a layer. A metal complex's saddle is raised as its reactants are, and any other by the mean of its two sides. There are no hydrogen bonds between unlike species, so NH3 and H2O are hindered too much. In 5678 of our rev-vdW-DF2 calculations of a fragment or a saddle in a layer of another, made after this rule was chosen, the mean rise was 0.52 eV, and 0.80 eV by this rule, whose mean error was 0.50 eV (77% of the rises' mean size). 40% of those layers were of O, CO, Cl or F, and 75% on pure metals. A full layer can jam, since a step's products need their whole size in it, which can give a false lack of growth. Growth can be very sensitive to those sizes: making one residue 7% smaller cut one cycle's a hundredfold, and giving fragments that differ only in H their own sizes, in place of one, moved some onsets by over 200 K, in several functionals alike. The model also assumes that H crowds only H, that bare metal atoms crowd only each other, that a co-reactant's own O, N, halogen, Si, B, Al or Zn species crowd only each other (but for O beside a halide or oxide precursor), and that all the rest crowd each other. In DFT's layers those groups do crowd each other. The assumption stands in for a real layer's defects and for reactions on top of it, so the groups' amounts can add up to more than a real face holds. One further run has a single group. Where a layer was calculated in two cells, and its lone fragment binds more strongly in the wider one than in the narrower, that gain is left out, as is any smaller repulsion."}, "checks_against_measurements": ["This model missed our pass mark against published processes (70% of each outcome right, and temperatures within 50 K, better than guessing their median and 75% in order). So did an earlier version, whose cases guided its changes. It ran at its own doses, on flat faces, and is fitted to no case, but wasn't built blind to any. Growth counted, self-limited or not, at any temperature that the paper tried, unless one foreign solid stayed favoured. The figures are rev-vdW-DF2's. Its new cases are too few for a pass. Of 6 processes that grew the metal, it grew it in 3, but all of those are just old cases with one more dose. In 6 that grew an oxide or a nitride, it grew no metal, but nothing else either. For 7 precursors, its temperatures of decomposition were a mean 219 K from the published ones (42% of the absolute temperature; +162 K with its sign), or 120 K (23%; +40 K) if their carbon can become graphite, against 85 K for guessing their median. Many of the published ones are only upper bounds, and one is disputed. On the old cases, which are no test of the changes, it grew the metal in 19 of the 24 that did (RPBE in 4, and rev-vdW-DF2 in 2 if every adsorbate crowds every other), and wrongly in 3 of the 11 that didn't. It was off by 78 K (16%; +58 K) in 18 lowest reported temperatures of growth, against 47 K for guessing, and by 267 K (50%; +255 K) in 8 of decomposition, or 126 K (24%; +37 K) with graphite, against 86 K. Temperatures outside 50 to 650 °C count as those ends, and without graphite 9 of the 15 precursors didn't decompose below 650 °C. Most of the processes that grew the metal burn the ligands of Ru, Rh or Ir, and none confirms the model's growth from a chloride, or of a silicide or an aluminide.", "Against the tabulated enthalpies of 26 whole reactions of 12 precursors (halides, carbonyls and RuO₄), for each molecule of precursor, the mean absolute error was 1.57 eV (47% of the mean size) in rev-vdW-DF2, 1.59 (47%) in r²SCAN+rVV10, 1.94 (57%) in optB88-vdW and 1.76 (52%) in RPBE. Every one was too far uphill in every method, so the methods' spread doesn't show this error. VASP repeated three of them in all but RPBE, and was a further 0.05 to 0.36 eV uphill (2% to 13% of the error). In rev-vdW-DF2, 93 differences between them of over 0.3 eV (5.1 on average) were 15% off, and 95% had the right sign. So rev-vdW-DF2 missed our pass mark (0.5 eV and 15%). For 3 that burn two precursors' ligands, the mean absolute error was 5.53 eV (8.9% of the mean size) in rev-vdW-DF2, 4.46 (7.1%) in r²SCAN+rVV10, 5.67 (9.1%) in optB88-vdW and 4.88 (7.8%) in RPBE. So rev-vdW-DF2 missed our pass mark (the same).", "Against 15 barriers of small molecules on Ru, Rh, Ir and NiAl, derived from measurements (three are those of functionals that match molecular beams, one of them RPBE), the mean absolute error was 0.41 eV (46% of the mean size) in rev-vdW-DF2, 0.50 (55%) in r²SCAN+rVV10, 0.35 (39%) in optB88-vdW and 0.16 (18%) in RPBE. On average rev-vdW-DF2 put the 7 from the gas 0.56 eV (77%) too low, the 5 splittings on the surface 0.29 eV (31%) too low and the 3 recombinations 0.28 eV (22%) too high. In rev-vdW-DF2, 29 differences between them of over 0.2 eV (0.87 on average) were 58% off, and 86% had the right sign. So rev-vdW-DF2 missed our pass mark (0.2 eV and 25%, with differences under 50% off and 85% right in sign). RPBE met it. Trends between faces are barely tested. No measured case had a halogen, a precursor or a large ligand, or was on Mo or a silicide.", "Against 9 binding energies of H, O and small molecules on Ru, Rh and Ir, derived from measurements, the mean absolute error was 0.33 eV (29% of the mean size) in rev-vdW-DF2, 0.49 (43%) in r²SCAN+rVV10, 0.33 (29%) in optB88-vdW and 0.29 (25%) in RPBE. In rev-vdW-DF2, all of them were too strong. RPBE's error is mostly that of NH₃ and two alkanes, which it binds too weakly or not at all. In rev-vdW-DF2, 7 differences between them of over 0.2 eV (0.61 on average) were 25% off, and 100% had the right sign. So rev-vdW-DF2 missed our pass mark (0.2 eV and 25%, with differences under 50% off and 85% right in sign). Trends between faces are barely tested. No measured case had a halogen, a precursor or a large ligand, or was on Mo or a compound."], "this_network": {"fragments": 103, "steps": {"with a saddle": 180, "with no saddle on their lowest proposed path": 3, "with an estimated top": 1}, "layers": 12}, "how_steps_are_given": "Each functional's list is the reaction energy and the barrier (electronic, in eV), and log10 of the rate constant per second at 200, 300 and 400 °C. All are for the bare face, and count from reactants that lie apart, so crowding changes them. A rate is the constant times each reactant's coverage, and a landing's is for one site at its dose's pressure. The bonds and the prefactor are rev-vdW-DF2's, and the prefactor goes with the electronic barrier at 300 °C. The lists of fastest steps rank only scissions, chosen transfers and desorption, and not additions or most other reverse steps, which may be faster.", "cycle": {"simulation": "rev-vdW-DF2's at 225 °C", "outcome": "self-limited growth", "its last cycle's balance for each Rh atom, to two figures, without traces but with side reactions, which an endless supply of gas can make huge": "Rh(MeCp)(chd)(g) + 1900 O3(g) → Rh(s) + 0.85 cyclo[C(CH2)CHCHCHCH](g) + 0.98 C6H6(g) + CO2(g) + 0.91 H2(g) + 2900 O2(g) + 1.1 H2O(g)", "doubt": "For its gases to leave at 225 °C, the model's crowding has to weaken their binding: cyclo[C(CH2)CHCHCHCH]'s by at least 1.8 eV. On a real face they may stay, or react in another way.", "route": "One closed route along that cycle's net flows, for one unit of Rh. Others run beside it, so its net reaction needn't be the balance. On balance this route takes up no H2.", "net": {"reaction": "Rh(MeCp)(chd)(g) + 3/2 O3(g) → Rh(s) + cyclo[C(CH2)CHCHCHCH](g) + C6H6(g) + 3/2 O2(g) + 3/2 H2O(g)", "electronic energy, and free energy at 200, 300 and 400 °C with each gas at 1 bar, in eV": {"rev-vdW-DF2": [-4.48, -6.41, -6.8, -7.18], "r²SCAN+rVV10": [-5.01, -6.94, -7.32, -7.7], "optB88-vdW": [-4.67, -6.6, -6.99, -7.37], "RPBE": [-4.92, -6.85, -7.23, -7.61]}, "agreement": "The functionals agree on the sign at 300 °C, where they differ by up to 0.52 eV, or 7% of its mean size.", "by_other_methods": {"about": "Enthalpy at 298 K, partly from measurement. The gases and the solid's free atoms are in each method, in Gaussians, with rev-vdW-DF2's vibrations. The atoms condense by their elements' measured enthalpies of sublimation (CRC Handbook, 2000), and a compound forms from its elements in rev-vdW-DF2. It has no spin–orbit coupling, whose lowering of a heavy atom would put deposition further downhill. No rate or simulation uses it. Against the tabulated enthalpies of 12 reductions of gaseous halides and oxides by H₂, the mean absolute error was 0.46 eV (20% of the mean size) in ωB97M-V, 0.55 (23%) in ωB97M(2) and 0.35 (15%) in CCSD(T). So ωB97M-V missed our pass mark (0.5 eV and 15%). On the 26 reactions by which the slabs' methods were checked, the mean absolute error was 0.72 eV (21% of the mean size) in ωB97M-V, 0.85 (25%) in ωB97M(2) and 0.32 (9.4%) in CCSD(T). On the 3 that burn ligands, the mean absolute error was 1.68 eV (2.7% of the mean size) in ωB97M-V, 1.68 (2.7%) in ωB97M(2) and 0.32 (2.1%) in CCSD(T) (on the 1 that gave a value). No scored case had Rh or Ir.", "enthalpy_at_25_°C_eV": {"CCSD(T)": -5.05, "ωB97M-V": -5.94, "ωB97M(2)": -5.09}}}, "doses": [{"dose": "Rh(MeCp)(chd)", "sum": "Rh(MeCp)(chd)(g) → Rh(s) + cyclo[C(CH2)CHCHCHCH](g) + C6H6(g) + 3/2 H2(g)", "steps": [{"step": "Rh(MeCp)(chd)(g) → Rh(MeCp)(chd)*", "rev-vdW-DF2": [-3.31, 0.0, 3.7, 3.7, 3.6], "r²SCAN+rVV10": [-3.96, 0.0, 3.7, 3.7, 3.6], "optB88-vdW": [-3.23, 0.0, 3.7, 3.7, 3.6], "RPBE": [0.03, 0.03, -2.2, -2.2, -2.2]}, {"step": "Rh(MeCp)(chd)* → Rh(chd)* + (MeCp)*", "note": "Its top is the highest of several saddles.", "rev-vdW-DF2": [-1.84, 0.05, 12.4, 12.4, 12.5], "r²SCAN+rVV10": [-1.82, 0.05, 12.3, 12.4, 12.5], "optB88-vdW": [-1.88, 0.04, 12.4, 12.5, 12.5], "RPBE": [-2.44, 0.02, 12.6, 12.6, 12.7], "bonds_at_the_saddle": "Rh–C 2.21 Å", "log10_prefactor": 12.8}, {"step": "Rh(chd)* → Rh(cyclo[CH2CHCHCHCHCH])* + H*", "rev-vdW-DF2": [-0.44, 0.32, 10.6, 11.0, 11.3], "r²SCAN+rVV10": [-0.55, 0.3, 10.8, 11.2, 11.5], "optB88-vdW": [-0.35, 0.41, 9.7, 10.3, 10.7], "RPBE": [-0.31, 0.42, 9.5, 10.1, 10.6], "bonds_at_the_saddle": "C–H 1.46 Å", "log10_prefactor": 13.8}, {"step": "Rh(cyclo[CH2CHCHCHCHCH])* → Rh* + cyclo[CH2CHCHCHCHCH]*", "rev-vdW-DF2": [0.07, 0.62, 6.4, 7.5, 8.3], "r²SCAN+rVV10": [0.1, 0.65, 6.0, 7.2, 8.0], "optB88-vdW": [0.05, 0.59, 6.7, 7.8, 8.5], "RPBE": [0.08, 0.61, 6.4, 7.5, 8.3], "bonds_at_the_saddle": "Rh–C 3.25 Å", "log10_prefactor": 12.9}, {"step": "cyclo[CH2CHCHCHCHCH]* → C6H6* + H*", "rev-vdW-DF2": [-0.6, 0.38, 10.1, 10.6, 11.0], "r²SCAN+rVV10": [-0.7, 0.34, 10.5, 10.9, 11.3], "optB88-vdW": [-0.55, 0.46, 9.2, 9.8, 10.3], "RPBE": [-0.49, 0.5, 8.7, 9.5, 10.1], "bonds_at_the_saddle": "C–H 1.44 Å", "log10_prefactor": 13.9}, {"step": "(MeCp)* → cyclo[C(CH2)CHCHCHCH]* + H*", "rev-vdW-DF2": [-0.31, 0.41, 9.5, 10.0, 10.4], "r²SCAN+rVV10": [-0.43, 0.33, 10.4, 10.7, 11.0], "optB88-vdW": [-0.26, 0.5, 8.5, 9.2, 9.7], "RPBE": [0.0, 0.62, 7.2, 8.1, 8.8], "bonds_at_the_saddle": "C–H 1.46 Å", "log10_prefactor": 13.6}, {"step": "cyclo[C(CH2)CHCHCHCH]* → cyclo[C(CH2)CHCHCHCH](g)", "rev-vdW-DF2": [3.72, 3.72, -20.9, -14.1, -9.3], "r²SCAN+rVV10": [4.19, 4.19, -25.9, -18.2, -12.8], "optB88-vdW": [3.58, 3.58, -19.4, -12.8, -8.3], "RPBE": [2.05, 2.05, -3.1, 0.6, 3.2], "log10_prefactor": 18.6}, {"step": "C6H6* → C6H6(g)", "rev-vdW-DF2": [2.54, 2.54, -9.5, -4.9, -1.7], "r²SCAN+rVV10": [2.94, 2.94, -13.8, -8.4, -4.6], "optB88-vdW": [2.4, 2.4, -8.0, -3.7, -0.6], "RPBE": [0.98, 0.98, 7.2, 8.9, 10.1], "log10_prefactor": 17.5}, {"step": "2 H* → H2*, with no saddle by assumption", "times": "3/2", "note": "Many starts of H2* fell apart as they relaxed on the learned potential PET-MAD, so the simulation lets it split and rejoin with no saddle, beside any path that has one. DFT didn't test that.", "reaction_energy_eV": {"rev-vdW-DF2": 0.54, "r²SCAN+rVV10": 0.6, "optB88-vdW": 0.52, "RPBE": 0.48}}, {"step": "H2* → H2(g)", "times": "3/2", "rev-vdW-DF2": [0.59, 0.59, 8.3, 9.3, 10.0], "r²SCAN+rVV10": [0.75, 0.75, 6.5, 7.8, 8.7], "optB88-vdW": [0.52, 0.52, 9.0, 9.8, 10.4], "RPBE": [0.38, 0.38, 10.5, 11.1, 11.5], "log10_prefactor": 14.4}, {"step": "Rh* → Rh(s)", "reaction_energy_eV": {"rev-vdW-DF2": -0.4, "r²SCAN+rVV10": -0.39, "optB88-vdW": -0.38, "RPBE": -0.34}}]}, {"dose": "O3", "sum": "3/2 O3(g) → 3/2 O2(g) + 3/2 O*", "steps": [{"step": "O3(g) → O3*", "times": "3/2", "rev-vdW-DF2": [-3.05, 0.0, 5.1, 5.0, 5.0], "r²SCAN+rVV10": [-3.37, 0.0, 5.1, 5.0, 5.0], "optB88-vdW": [-3.12, 0.0, 5.1, 5.0, 5.0], "RPBE": [-2.37, 0.0, 5.1, 5.0, 5.0]}, {"step": "O3* → O2* + O*, with no saddle by assumption", "times": "3/2", "note": "Many starts of O3* fell apart as they relaxed on the learned potential PET-MAD, so the simulation lets it split and rejoin with no saddle, beside any path that has one. DFT didn't test that.", "reaction_energy_eV": {"rev-vdW-DF2": -2.81, "r²SCAN+rVV10": -2.96, "optB88-vdW": -2.83, "RPBE": -2.73}}, {"step": "O2* → O2(g)", "times": "3/2", "rev-vdW-DF2": [2.22, 2.22, -6.6, -2.6, 0.2], "r²SCAN+rVV10": [2.15, 2.15, -5.9, -2.0, 0.7], "optB88-vdW": [2.24, 2.24, -6.9, -2.8, 0.0], "RPBE": [1.64, 1.64, -0.4, 2.5, 4.5], "log10_prefactor": 16.9}]}, {"dose": "H2", "sum": "3/2 H2(g) + 3/2 O* → 3/2 H2O(g)", "steps": [{"step": "H2(g) → H2*", "times": "3/2", "rev-vdW-DF2": [-0.59, 0.0, 5.8, 5.7, 5.7], "r²SCAN+rVV10": [-0.75, 0.0, 5.8, 5.7, 5.7], "optB88-vdW": [-0.52, 0.0, 5.8, 5.7, 5.7], "RPBE": [-0.38, 0.0, 5.8, 5.7, 5.7]}, {"step": "H2* → 2 H*, with no saddle by assumption", "times": "3/2", "note": "Many starts of H2* fell apart as they relaxed on the learned potential PET-MAD, so the simulation lets it split and rejoin with no saddle, beside any path that has one. DFT didn't test that.", "reaction_energy_eV": {"rev-vdW-DF2": -0.54, "r²SCAN+rVV10": -0.6, "optB88-vdW": -0.52, "RPBE": -0.48}}, {"step": "H* + O* → OH*", "times": "3", "rev-vdW-DF2": [-0.11, 0.82, 5.0, 6.4, 7.4], "r²SCAN+rVV10": [-0.13, 0.86, 4.5, 6.1, 7.1], "optB88-vdW": [-0.13, 0.88, 4.3, 5.9, 7.0], "RPBE": [-0.14, 0.95, 3.6, 5.3, 6.5], "bonds_at_the_saddle": "O–H 1.46 Å", "log10_prefactor": 13.6}, {"step": "2 OH* → H2O* + O*", "times": "3/2", "rev-vdW-DF2": [0.6, 0.68, 6.3, 7.4, 8.1], "r²SCAN+rVV10": [0.72, 0.75, 5.6, 6.7, 7.6], "optB88-vdW": [0.62, 0.68, 6.3, 7.3, 8.1], "RPBE": [0.54, 0.8, 5.0, 6.3, 7.2], "bonds_at_the_saddle": "O–H 1.30 Å, H–O 1.16 Å", "log10_prefactor": 13.3}, {"step": "H2O* → H2O(g)", "times": "3/2", "rev-vdW-DF2": [0.65, 0.65, 8.3, 9.4, 10.0], "r²SCAN+rVV10": [0.8, 0.8, 6.8, 8.1, 8.9], "optB88-vdW": [0.65, 0.65, 8.3, 9.3, 10.0], "RPBE": [0.23, 0.23, 12.8, 13.0, 13.1], "log10_prefactor": 15.1}]}]}, "competing_reactions": {"fastest_steps_of_each_reactant_and_ligand": {"Rh(MeCp)(chd)*": [{"step": "Rh(MeCp)(chd)* → Rh(chd)* + (MeCp)*", "values": "as above"}, {"step": "Rh(MeCp)(chd)* → Rh(cyclo[CH2CHCHCHCHCH])(MeCp)* + H*", "note": "Its top is the highest of several saddles.", "rev-vdW-DF2": [-1.94, 0.25, 10.4, 10.9, 11.2], "r²SCAN+rVV10": [-2.05, 0.36, 9.2, 9.9, 10.4], "optB88-vdW": [-1.89, 0.22, 10.7, 11.2, 11.5], "RPBE": [-2.2, 0.0, 13.0, 13.1, 13.1], "bonds_at_the_saddle": "C–H 1.11 Å", "log10_prefactor": 13.1}, {"step": "Rh(MeCp)(chd)* → Rh(MeCp)* + chd*", "note": "Its top is the highest of several saddles.", "rev-vdW-DF2": [-1.98, 0.25, 10.3, 10.8, 11.2], "r²SCAN+rVV10": [-2.0, 0.36, 9.2, 9.9, 10.4], "optB88-vdW": [-2.03, 0.22, 10.7, 11.1, 11.4], "RPBE": [-2.69, 0.0, 13.0, 13.1, 13.1], "bonds_at_the_saddle": "Rh–C 2.13 Å", "log10_prefactor": 13.1}, {"step": "Rh(MeCp)(chd)* → Rh(MeCp)(chd)(g)", "rev-vdW-DF2": [3.31, 3.31, -16.6, -10.4, -6.1], "r²SCAN+rVV10": [3.96, 3.96, -23.6, -16.1, -10.9], "optB88-vdW": [3.23, 3.23, -15.8, -9.7, -5.5], "RPBE": [-0.03, 0.0, 13.0, 13.1, 13.1], "log10_prefactor": 18.7}], "O3*": [{"step": "O3* → O2* + O*", "note": "Its lowest proposed path had no saddle. Any further barrier is the height of a pose on that path over the lowest one.", "rev-vdW-DF2": [-2.81, 0.03, 11.3, 11.3, 11.4], "r²SCAN+rVV10": [-2.96, 0.0, 13.0, 13.1, 12.9], "optB88-vdW": [-2.83, 0.03, 11.2, 11.3, 11.3], "RPBE": [-2.73, 0.51, 6.2, 7.2, 7.8], "log10_prefactor": 11.6}, {"step": "O3* → O3(g)", "rev-vdW-DF2": [3.05, 3.05, -16.2, -10.7, -6.8], "r²SCAN+rVV10": [3.37, 3.37, -19.6, -13.5, -9.2], "optB88-vdW": [3.12, 3.12, -17.0, -11.4, -7.4], "RPBE": [2.37, 2.37, -9.0, -4.7, -1.8], "log10_prefactor": 16.1}], "H2*": [{"step": "H2* → 2 H*", "rev-vdW-DF2": [-0.54, 0.01, 13.0, 13.1, 13.1], "r²SCAN+rVV10": [-0.6, 0.0, 13.0, 13.1, 13.1], "optB88-vdW": [-0.52, 0.03, 13.0, 13.1, 13.1], "RPBE": [-0.48, 0.02, 13.0, 13.1, 13.1], "bonds_at_the_saddle": "H–H 1.06 Å", "log10_prefactor": 13.2}, {"step": "H2* → H2(g)", "values": "as above"}], "(MeCp)*": [{"step": "(MeCp)* → cyclo[C(CH2)CHCHCHCH]* + H*", "values": "as above"}, {"step": "(MeCp)* + O* → cyclo[C(CH2)CHCHCHCH]* + OH*", "rev-vdW-DF2": [-0.42, 1.03, 2.8, 4.5, 5.7], "r²SCAN+rVV10": [-0.56, 1.02, 2.9, 4.6, 5.8], "optB88-vdW": [-0.39, 1.09, 2.2, 4.0, 5.2], "RPBE": [-0.14, 1.32, -0.3, 1.9, 3.5], "bonds_at_the_saddle": "C–H 1.35 Å, H–O 1.40 Å", "log10_prefactor": 13.5}], "chd*": [{"step": "chd* → cyclo[CH2CHCHCHCHCH]* + H*", "rev-vdW-DF2": [-0.32, 0.42, 9.5, 10.1, 10.5], "r²SCAN+rVV10": [-0.4, 0.4, 9.8, 10.3, 10.6], "optB88-vdW": [-0.24, 0.52, 8.5, 9.2, 9.7], "RPBE": [-0.09, 0.6, 7.6, 8.5, 9.1], "bonds_at_the_saddle": "C–H 1.46 Å", "log10_prefactor": 13.8}, {"step": "chd* → chd(g)", "rev-vdW-DF2": [2.94, 2.94, -13.0, -7.6, -3.9], "r²SCAN+rVV10": [3.33, 3.33, -17.1, -11.1, -6.8], "optB88-vdW": [2.88, 2.88, -12.4, -7.2, -3.5], "RPBE": [1.52, 1.52, 2.1, 4.8, 6.7], "log10_prefactor": 18.2}]}, "the_precursor_alone": {"about": "One dose and purge of the precursor on the clean face at 400 °C, in rev-vdW-DF2's simulation.", "gases_given_off_less_taken_up_per_nm2": {"H2(g)": 24, "Rh(MeCp)(chd)(g)": -14, "C6H6(g)": 12, "cyclo[C(CH2)CHCHCHCH](g)": 12, "chd(g)": 0.57}, "left_on_each_nm2": {"CCHCHCHC*": 3.0, "C*": 1.0, "C2*": 0.44, "CHCHC*": 0.056}, "doubt": "For its gases to leave at 400 °C, the model's crowding has to weaken their binding: cyclo[C(CH2)CHCHCHCH]'s by at least 1.1 eV. On a real face they may stay, or react in another way.", "one_of_its_routes": "Rh(MeCp)(chd)(g) → Rh(s) + cyclo[C(CH2)CHCHCHCH](g) + C6H6(g) + 3/2 H2(g)", "steps": [{"step": "Rh(MeCp)(chd)(g) → Rh(MeCp)(chd)*", "values": "as above"}, {"step": "Rh(MeCp)(chd)* → Rh(chd)* + (MeCp)*", "values": "as above"}, {"step": "Rh(chd)* → Rh(cyclo[CH2CHCHCHCHCH])* + H*", "values": "as above"}, {"step": "Rh(cyclo[CH2CHCHCHCHCH])* → Rh* + cyclo[CH2CHCHCHCHCH]*", "values": "as above"}, {"step": "cyclo[CH2CHCHCHCHCH]* → C6H6* + H*", "values": "as above"}, {"step": "(MeCp)* → cyclo[C(CH2)CHCHCHCH]* + H*", "values": "as above"}, {"step": "cyclo[C(CH2)CHCHCHCH]* → cyclo[C(CH2)CHCHCHCH](g)", "values": "as above"}, {"step": "C6H6* → C6H6(g)", "values": "as above"}, {"step": "2 H* → H2*, with no saddle by assumption", "times": "3/2", "values": "as above"}, {"step": "H2* → H2(g)", "times": "3/2", "values": "as above"}, {"step": "Rh* → Rh(s)", "values": "as above"}]}, "by_thermodynamics": {"about": "Each reactant's most favourable overall reaction by itself or with the film, whatever its rate, among the calculated solids and this network's gases, by rev-vdW-DF2's free energy at 300 °C.", "Rh(MeCp)(chd)": {"reaction": "Rh(MeCp)(chd)(g) → Rh(s) + 33/4 C(s) + 15/4 CH4(g)", "electronic energy, and free energy at 200, 300 and 400 °C with each gas at 1 bar, in eV": {"rev-vdW-DF2": [-4.95, -6.7, -7.03, -7.34], "r²SCAN+rVV10": [-5.11, -6.86, -7.19, -7.49], "optB88-vdW": [-5.15, -6.9, -7.22, -7.53], "RPBE": [-4.02, -5.77, -6.1, -6.41]}, "agreement": "The functionals agree on the sign at 300 °C, where they differ by up to 1.12 eV, or 16% of its mean size."}, "O3": {"reaction": "3/2 Rh(s) + O3(g) → 3/2 RhO2(s)", "electronic energy, and free energy at 200, 300 and 400 °C with each gas at 1 bar, in eV": {"rev-vdW-DF2": [-5.55, -4.43, -4.21, -3.99], "r²SCAN+rVV10": [-6.35, -5.22, -5.01, -4.79], "optB88-vdW": [-5.94, -4.82, -4.6, -4.38], "RPBE": [-4.22, -3.1, -2.88, -2.67]}, "agreement": "The functionals agree on the sign at 300 °C, where they differ by up to 2.13 eV, or 51% of its mean size."}, "H2": "none"}, "decomposition_in_the_gas": {"method": "Single points in Gaussian bases in our DFT code, on PBE0-D3(BJ) structures, for the single steps that a search with the learned potential OrbMol-v2 found likeliest. Saddles have transition-state theory's rates, and bonds that break without one a ceiling, from rejoining at every collision. The rates are for 10 Pa of the vapour in 100 Pa of N2, and are forward ones alone, so less is lost where the products rejoin. Surfaces, chains and routes of several steps aren't counted, and can be far faster. Against 5 measured rates of silanes' and aluminium alkyls' eliminations at high pressure, the rates were off by a mean factor of 18.1 in ωB97M-V, 19.8 in PBE0-D3(BJ) and 86.0 in r²SCAN-D4. As free-energy barriers, in ωB97M-V, 8 differences between them of over 0.2 eV (0.68 on average) were 29% off, and 100% had the right sign. So ωB97M-V missed our pass mark (tenfold, with differences under 50% off and 85% right in sign). No transition metal's rate was checked, nor the slowing at low pressure. These rates aren't in the simulation.", "Rh(MeCp)(chd)": {"fastest_at_400_°C": "Rh(MeCp)(chd) → Rh(MeCp) + chd", "doubts": ["A cyclic diene can pass its hydrogens to the metal and on to another ligand, or lose them as H2, in several steps, which the total lacks.", "Some of these results are doubtful; see the notes after them."], "log10 of a ceiling on the calculated channels' forward rate per second at 200, 300 and 400 °C": {"ωB97M-V": [-13.5, -7.5, -3.3], "PBE0-D3(BJ)": [-15.7, -9.3, -4.8], "r²SCAN-D4": [-18.0, -11.2, -6.4], "ωB97M(2)": [-20.7, -13.4, -8.3], "CCSD(T)": [-19.2, -12.2, -7.3]}, "notes_on_the_results": {"doubts": ["The fastest channel, Rh(MeCp)(chd) → Rh(MeCp) + chd, needs a change of spin, so its real rate may be lower by many powers of ten.", "ωB97M-V's energy of Rh(MeCp)(chd) → Rh(MeCp) + chd is 52 kJ/mol below CCSD(T)'s 373 (both electronic), so the main value is unsure."]}}, "O3": {"fastest_at_400_°C": "O3 → O2 + O", "log10 of a ceiling on the calculated channels' forward rate per second at 200, 300 and 400 °C": {"ωB97M-V": [0.5, 1.8, 2.7], "PBE0-D3(BJ)": [0.5, 1.8, 2.7], "r²SCAN-D4": [-1.4, 0.2, 1.4], "ωB97M(2)": [0.3, 1.6, 2.5], "CCSD(T)": [-1.6, 0.1, 1.3]}}, "H2": {"fastest_at_400_°C": "H2 → 2 H", "log10 of a ceiling on the calculated channels' forward rate per second at 200, 300 and 400 °C": {"ωB97M-V": [-39.8, -31.6, -25.8], "PBE0-D3(BJ)": [-38.0, -30.1, -24.5], "r²SCAN-D4": [-39.4, -31.3, -25.6], "ωB97M(2)": [-39.8, -31.6, -25.8], "CCSD(T)": [-40.2, -31.9, -26.1]}}}}, "simulated_growth": {"about": "Simulated every 25 °C. Growth is the metal's atoms a nm² in the last cycle, and counts from 0.15. It's unlimited, as in chemical vapour deposition, if it's over 30 or if a dose of the precursor by itself still deposits over a quarter as much after 200 to 1,900 s of it, on the shared steps, which lack any traps or routes that this cycle's add. That deposit may then still be changing, by tenfold or more. What one reactant deposits otherwise is named at about that share, and etching is a net loss of the metal. Such rates assume an endless supply of gas. Self-limited growth needn't be saturated, since the cycle may clear the residues that stop a reactant by itself. A window is where growth is self-limited, the metal's share of the deposit is within 9 at.% of the film's, the precursor doesn't go on depositing with its residues, and no foreign solid is named. One is named only if it's favoured at the end of every dose (in unlimited growth, of the precursor's), among the elements and the incomplete set of compounds, nearly all binary, that were calculated. The face also has to hold over one atom a nm² of each of its foreign elements, even if only in whole ligands, so a solid may be favoured within a window too. Of several, the one that gains most for each of its atoms is named, though another may be more stable. Where the cycles swing, and no solid passes that test in all of them, one that passes it in over half of them is named. Wherever growth passed those tests as self-limited, up to five cycles were also run with the precursor's dose 100 times as long, and likewise with that of any co-reactant with Al or Zn. The precursor's part of a deposit is its metal, and that co-reactant's is all the rest. Unless that part was then under 4.5 atoms a nm², or under 7.5 times the usual growth, whole runs followed with the dose 10 and 100 times as long, and one that swings gives its mean. A rise from one length to the next is steep if each usual dose's length adds over 0.15 atoms a nm², and over a quarter of the usual growth. Growth doesn't count as self-limited where that part passes 45 atoms a nm² (80 for the precursor on a metal, with a co-reactant of Si or B, or with one of Al or Zn where the precursor alone deposits under 0.15) with or after a steep rise, even if it then levels off. Where the hundredfold dose gave under 45, but over 13.5 and over 22.5 times the usual growth, a dose 1,000 times as long was run too, which counts only if its own rise is steep. All those runs start from the clean face, which a longer dose can poison sooner, so a rise can be missed. The amounts are given up to 400 °C, and not for the further runs. All four functionals put every checked deposition from a halide, a carbonyl or RuO4 too far uphill, by about half of its enthalpy's mean size, so a lack of growth, or etching, may be false even where they agree.", "doubt": "At 125 °C in rev-vdW-DF2; 475 °C in optB88-vdW the deposit rises in step with the precursor's dose, though the precursor alone deposits almost nothing. That run has only the shared steps, and may crowd the precursor's own O, N or Si differently, so either result may be false. In the model all sites are alike, and each fragment and top has the best place that was found, so on this face every site can act as the step's edge, and the terraces have no paths of their own. As the precursor lands, a ligand already lets go of much of its hold on the metal, so its binding includes that, and its first barriers aren't those of the whole molecule. Whether a search finds such a form is partly chance, and can make similar precursors' binding differ by over 2 eV. The precursor's carbon has no sink in the model's main runs, so any that stays shuts the face, and limits the growth by assumption. A lack of deposition by the precursor alone, or a window's upper end, is therefore no sign that it's stable. In the other limit, if its carbon can also become graphite with no barrier, which may be too easy, the precursor alone first goes on depositing at 100 °C in rev-vdW-DF2. Only bare C atoms and chains become graphite, so any other fragments can jam the face, and delay that by over 100 K. RhO2 leaves as fast as its vapour pressure in the model allows at 375 to 650 °C in RPBE. That rate is an upper bound, and the pressure can be several powers of ten off, so any etching, onset or end of growth there is unsure. Growth counts as self-limited at 500 to 550 °C in optB88-vdW, though it's unlimited at a lower temperature. Only thresholds tell the two apart, so it may still rise in step with the dose. Growth counts as self-limited at 175 to 250 and 350 to 425 °C in rev-vdW-DF2, but may not be saturated, since at up to 100 K less the deposit rises steeply with a longer dose. At 150 °C in optB88-vdW the cycles don't settle, but swing, and their mean is given. Such swings need the model's uniform layer, and may not be real. Up to 400 °C the film is etched as RhO2 in only some functionals (375 to 400 °C in RPBE), so that may be their error. At 375 °C that gas's vapour pressure is about 1e-17 Pa in rev-vdW-DF2, 1e-23 Pa in r²SCAN+rVV10, 1e-18 Pa in optB88-vdW and 1e-5 Pa in RPBE. Near or below the simulated amounts of O*, DFT's layers rebuild the face or react, so their saturation is unsure, and a real face may go on reacting. Whether rev-vdW-DF2 has a window rests on which adsorbates are assumed to crowd each other.", "rev-vdW-DF2": {"outcomes": {"50 to 100 °C": "self-limited growth", "125 to 150 °C": "growth; the deposit rises steeply with a longer dose of Rh(MeCp)(chd), to several layers", "175 to 250 °C": "self-limited growth", "275 to 325 °C": "growth; the deposit rises steeply with a longer dose of Rh(MeCp)(chd), to several layers", "350 to 600 °C": "self-limited growth", "625 to 650 °C": "unlimited growth, with solid C favoured"}, "°C": [100, 150, 200, 250, 300, 350, 400], "Rh in a cycle": [0.66, 5.5, 18, 9.7, 9.3, 16, 14], "Rh from the precursor alone, with no sink for its carbon": [0, 0.096, 0.22, 0.2, 0.082, 0, 0], "Rh from the precursor alone, if its residues can form solids, and its carbon graphite, with no barrier": [0.34, 0.021, 0.27, 16, 22, 29, 33], "atoms a nm² in a cycle with longer doses of Rh(MeCp)(chd)": {"50 °C, where a longer dose's amounts are still changing": {"times as long": [1, 10, 100], "Rh": [0.27, 0.61, 1.3]}, "75 °C, where a longer dose's amounts are still changing": {"times as long": [1, 10, 100], "Rh": [0.69, 3.0, 5.6]}, "100 °C, where a longer dose's amounts are still changing": {"times as long": [1, 10, 100], "Rh": [0.66, 4.2, 0.084]}, "125 °C, where a longer dose's amounts are still changing": {"times as long": [1, 10, 100], "Rh": [0.48, 0.1, 61]}, "150 °C": {"times as long": [1, 10, 100], "Rh": [5.5, 23, 58]}, "250 °C": {"times as long": [1, 10, 100], "Rh": [9.7, 19, 81]}, "275 °C": {"times as long": [1, 10, 100], "Rh": [7.4, 28, 110]}, "300 °C": {"times as long": [1, 10, 100], "Rh": [9.3, 43, 120]}, "325 °C": {"times as long": [1, 10, 100], "Rh": [15, 57, 120]}}, "still_changing_in_the_last_cycle": "50 and 125 °C", "C left in broken ligands by its first dose": [14, 14, 16, 16, 16, 17, 17]}, "r²SCAN+rVV10": {"outcomes": {"50 to 75 °C": "no growth of Rh", "100 to 125 °C": "self-limited growth", "150 to 175 °C": "no growth of Rh", "200 to 650 °C": "self-limited growth"}, "°C": [100, 150, 200, 250, 300, 350, 400], "Rh in a cycle": [0.2, 0.02, 3.7, 3.5, 3.1, 2.2, 3.0], "Rh from the precursor alone, with no sink for its carbon": [0, 0, 0, 0, 0, 0.028, 0.029], "Rh from the precursor alone, if its residues can form solids, and its carbon graphite, with no barrier": [0, 0.026, 0.016, 0.074, 5.8, 14, 23], "atoms a nm² in a cycle with longer doses of Rh(MeCp)(chd)": {"350 °C": {"times as long": [1, 10, 100], "Rh": [2.2, 3.7, 18]}, "375 °C": {"times as long": [1, 10, 100], "Rh": [2.5, 6.3, 21]}}, "still_changing_in_the_last_cycle": "125 to 150 °C", "earlier_cycles_that_did_grow_where_the_last_doesn't,_if_ten_or_more": {"150 °C": 24}, "C left in broken ligands by its first dose": [20, 20, 20, 20, 19, 16, 16], "at_75_°C_where_the_cycles_give_no_growth": {"left_on_each_nm2": {"H*": 5.7, "CCHCHCHCC*": 3.2, "CCHCHCHC*": 0.21}, "most_limiting_step": "cyclo[C(C)CCHCHCH]* → CCHCHCHCC*, in the dose and purge of Rh(MeCp)(chd). Its barrier on the bare face is 0.74 eV. Made ten times faster both ways, it raises the growth a few cycles later from 0.027 to 0.19, the most of 30 tried that pile up no residue. Over the last 20 of 200 more cycles the mean growth is 0.17 with that haste, and 0.025 without."}}, "optB88-vdW": {"outcomes": {"50 to 100 °C": "unlimited growth, with solid C favoured", "150 to 400 °C": "unlimited growth, with solid C favoured", "425 to 475 °C": "growth; the deposit rises steeply with a longer dose of Rh(MeCp)(chd), to several layers", "500 to 550 °C": "self-limited growth", "575 to 650 °C": "unlimited growth, with solid C favoured"}, "°C": [100, 150, 200, 250, 300, 350, 400], "Rh in a cycle": [580, 130, 140, 54, 42, 41, 34], "Rh from the precursor alone, with no sink for its carbon": [370, 2.0, 1.9, 1.1, 0.099, 0, 0], "Rh from the precursor alone, if its residues can form solids, and its carbon graphite, with no barrier": [370, 0.21, 2.2, 9.6, 46, 61, 74], "atoms a nm² in a cycle with longer doses of Rh(MeCp)(chd)": {"125 °C, where a longer dose's amounts are still changing": {"times as long": [1, 10, 100], "Rh": [26, 2.5, 930]}}, "still_changing_in_the_last_cycle": "125 °C", "where_the_layer_swings_from_cycle_to_cycle_so_that_the_last_ones'_mean_is_given": "150 °C", "C left in broken ligands by its first dose": [14, 14, 16, 16, 17, 18, 18]}, "RPBE": {"outcomes": {"50 to 350 °C": "no growth of Rh", "375 to 650 °C": "etching"}, "°C": [100, 150, 200, 250, 300, 350, 400], "Rh in a cycle": [0.051, 0.11, 0.11, 0.1, 0.1, 0.089, -3.0], "Rh from the precursor alone, with no sink for its carbon": [0.033, 0.034, 0.037, 0.04, 0.047, 0.052, 0.059], "Rh from the precursor alone, if its residues can form solids, and its carbon graphite, with no barrier": [0.033, 0.034, 0.037, 0.04, 0.047, 0.052, 0.059], "C left in broken ligands by its first dose": [0.84, 0.68, 0.64, 0.62, 0.63, 0.64, 0.67], "at_350_°C_where_the_cycles_give_no_growth": {"left_on_each_nm2": {}, "most_limiting_step": "Rh(MeCp)(chd)(g) → Rh(MeCp)(chd)*, in the dose and purge of Rh(MeCp)(chd). Its barrier on the bare face is 0.03 eV. Made ten times faster both ways, it raises the growth a few cycles later from 0.089 to 0.19, the most of 36 tried that pile up no residue. Over the last 20 of 200 more cycles the mean growth is 0.19 with that haste, and 0.089 without."}}, "rev-vdW-DF2, if every adsorbate crowds every other": {"50 to 225 °C": "no growth of Rh, with solid RhO2 favoured", "250 °C": "unlimited growth, with solid RhO2 favoured", "275 °C": "self-limited growth, with solid C favoured", "300 to 450 °C": "unlimited growth, with solid C favoured", "475 °C": "growth; the deposit rises steeply with a longer dose of Rh(MeCp)(chd), to several layers", "500 to 650 °C": "self-limited growth"}}, "one_simulated_cycle": {"about": "Cycle 3 of rev-vdW-DF2's simulation at 225 °C, on each nm². Only the largest amounts are given.", "doses": [{"dose": "Rh(MeCp)(chd)", "gases_given_off_less_taken_up": {"H2(g)": 28, "Rh(MeCp)(chd)(g)": -16, "C6H6(g)": 16, "cyclo[C(CH2)CHCHCHCH](g)": 13, "chd(g)": 0.031}, "left_after_its_purge": {"CCHCHCHC*": 2.7, "C*": 2.7}}, {"dose": "O3", "gases_given_off_less_taken_up": {"O2(g)": 46000, "O3(g)": -30000, "CO2(g)": 16, "H2O(g)": 4.1}, "left_after_its_purge": {"O*": 9.2, "RhO2*": 2.1}}, {"dose": "H2", "gases_given_off_less_taken_up": {"H2(g)": -13, "H2O(g)": 13}, "left_after_its_purge": {}}]}, "simulated_window_up_to_400_°C": {"rev-vdW-DF2": "50 to 100, 175 to 250 and 350 to 400 °C", "r²SCAN+rVV10": "100 to 125 and 200 to 400 °C", "optB88-vdW": "none", "RPBE": "none", "agreement": "The functionals disagree on whether there is one.", "rev-vdW-DF2, if every adsorbate crowds every other": "none", "what the precursor's own deposition leaves of each window if its carbon can also become graphite with no barrier": {"rev-vdW-DF2": "50 to 75 and 175 to 225 °C", "r²SCAN+rVV10": "100 to 125, 200 to 250 and 325 °C"}, "caveat": "Within rev-vdW-DF2's window, a long dose of the precursor by itself favours solid C. It might go on decomposing on that solid, which the model can't show, so a real window may end far lower.", "solids_within_a_cycle": "At 225 °C rev-vdW-DF2 favours solid C after Rh(MeCp)(chd), by 0.94 eV an atom; and RhO2 after O3, by 1.12 eV an atom. The model keeps such atoms on top, for another dose to remove, so a real film may be less pure, or that solid."}}